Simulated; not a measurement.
{"formula": "AgCu2AsS4", "space_group": "I-42m", "property": "point defect", "of": {"defect": "Mo on As's site"}, "method": {"name": "HSE06 supercell at one k-point, with the atoms held where r²SCAN left them after a search in PBEsol, and corrected for its size", "program": "VASP 6.6.1, with our DFT code for the band gap and the permittivities, our DFT code for the step to the valence-band top, and pydefect 0.10.1 for the correction", "known_error": "Twenty donors' levels were 0.13 eV from measured ones on average, but the eight deeper than 0.1 eV were 0.3 off and the worst 1.2. Any check of this hybrid's levels against measurement, here or in the notes, used r²SCAN's step from the supercell's highest filled level to the valence-band top. None was repeated with the hybrid's own step, which is used here. That step is calculated in our DFT code, and is taken to be the same in VASP."}, "notes": ["Where Mo has a partly filled d or f shell, its levels are less sure, since its structures and spins come from semilocal functionals, and a hybrid too can misplace such a shell.", "Each charge's spin was chosen at a k-point that splits degenerate levels, and in PBEsol unless another came close there, so a higher one may be the true one. Only the nearest neighbours are listed, so longer bonds may be left out.", "The remaining notes are on the crystal's structure and ground state.", "r²SCAN puts Cu's and Ag's filled d levels too high, so such a compound's gap is typically 0.6 to 1.1 eV too narrow, and can close."], "caution": "Some of these results are doubtful; see the notes after them.", "structure": {"cell": {"a": 5.53, "c": 10.172}, "sites": [["Ag", "2a", 0, 0, 0], ["Cu", "4d", 0, 0.5, 0.25], ["As", "2b", 0, 0, 0.5], ["S", "8i", 0.2265, 0.2265, 0.3661]], "relaxed_in": "r²SCAN", "starting_structure": "a calculated one from the Alexandria database"}, "values": {"host_band_gap_eV": 1.2, "stable_charges": [1, 0, -1], "transition_levels": [{"charges": "+1/0", "above_valence_band_eV": 0.51, "below_conduction_band_eV": 0.69}, {"charges": "0/-1", "above_valence_band_eV": 0.89, "below_conduction_band_eV": 0.31}]}, "ground_state": {"method": "r²SCAN", "program": "our DFT code", "energy_above_hull_meV_per_atom": 21, "magnetic_order": "none"}, "notes_on_the_results": {"notes": ["Charges from +1 to −1 were calculated, in a supercell of 48 atoms whose images lie 10.1 Å apart. There, at one mean-value k-point, away from Γ, VASP relaxed eleven defect structures with PBEsol, and then, with r²SCAN, the best at each charge that the defect held. A relaxation stops, often at its first step in the second functional, once it is predicted to gain under 4 meV more in the first or 8 meV in the second, and that gain is counted. One that runs out of steps may have up to 50 meV left. The size correction (after Kumagai and Oba) uses a static permittivity of 12.1 to 13.4 by axis, from our DFT code's perturbation theory with r²SCAN. That functional gives this crystal a direct gap of only 0.41 eV, so the permittivity is a rough one, from a coarse k-mesh that avoids the points of high symmetry.", "VASP then ran HSE06 on three of the defect's structures and on the perfect cell, with the atoms held. Those are the states that were stable in r²SCAN or might become so, with any other spin that lay lowest in PBEsol but that neither of the two could hold, and the hybrid hasn't tested any other charge. The valence-band top is the perfect cell's highest level, moved by HSE06's own step from its k-point to the true top, and the gap of 1.2 eV is HSE06's by our DFT code. The step from the perfect cell's highest filled level to the valence-band top is 0.33 eV, by two HSE06 runs in our DFT code on r²SCAN's structures: the perfect supercell at its one k-point, and the crystal's own cell on a k-mesh. Having only one k-point shifts that level, usually downwards through the exact exchange, and counting the step from it cancels that error.", "As the Fermi level rises through the gap, the defect's charge goes from +1 to 0, then −1. (+1/0) lies 0.51 eV above the valence-band top and 0.69 eV below the conduction-band bottom. (0/−1) lies 0.89 eV above the valence-band top and 0.31 eV below the conduction-band bottom.", "Counting from the valence-band top, the study from r²SCAN's energies, in the same gap, has (+1/0) at 0.72 eV; (0/−1) at 1.11 eV.", "At a charge of +1, it has 4 S at 2.23 Å, where As had 4 S at 2.23 Å. At a charge of 0, with one unpaired electron and 83% of the atoms' spin on one Mo, it has 4 S at 2.25 Å, where As had 4 S at 2.23 Å. At a charge of −1, with two unpaired electrons and 86% of the atoms' spin on one Mo, it has 4 S at 2.29 Å, where As had 4 S at 2.23 Å."]}, "run_times": {"this_property": ["Our DFT code, r²SCAN single point (8 atoms, 75 k-points): 4 s on 4 vCPUs (AMD EPYC 9R45).", "Our DFT code, HSE06 single point with band energies (8 atoms, 5×5×5 k-mesh, bands at 1 k-point): 59 s on 16 vCPUs (AMD EPYC).", "Our DFT code, r²SCAN single point with band energies (8 atoms, 147 k-points, bands at 4 k-points): 10 s on 4 vCPUs (AMD EPYC).", "Our DFT code, r²SCAN DFPT permittivity and Born charges with their ground state (8 atoms, 75 k-points): 13 min on 4 vCPUs (Intel Xeon Platinum 8488C).", "Our DFT code, r²SCAN DFPT Γ-point phonons with their ground state (8 atoms, 75 k-points): 22 min on 4 vCPUs (Intel Xeon 6975P-C).", "pydefect, finite-size charge corrections, 14 runs: 1 to 3 s each on 4 vCPUs, summing to 28 s.", "Our DFT code, HSE06 single point of the perfect supercell for the step to the valence-band top (48 atoms, 1 k-point): 21 s on 16 vCPUs (Intel Xeon).", "Our DFT code, HSE06 single point with band edges for the step to the valence-band top (8 atoms, 125 k-points): 21 s on 16 vCPUs (Intel Xeon).", "Its runs, timed or not, include those on the perfect crystal, and the semilocal search for the defect's structures."]}}